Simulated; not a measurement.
{"series": "Ions by the loss of PMe3 from Pt(CO)ₙ(PMe3), in the gas", "what_changes": "the number of CO ligands, n", "about": "These values are gathered from the members' own records, and the series may have further members that aren't given here. A pair of members is compared in the methods that have both. The methods disagree on it if two put it in opposite orders, each by more than any stated margin, and it's otherwise too close to tell if one is within that margin. Signs are counted likewise. A percentage is null where the mean size is within the margin. Agreement between methods doesn't show that they're right.", "quantities": [{"quantity": "the threshold at 0 K of dissociative ionisation, in eV", "methods_and_checks": ["A threshold is the least energy that an electron has to bring for the parts at rest, with no barrier or resonance calculated, and a negative one means that the step gives out energy. Single points in PySCF, in a triple-zeta basis with diffuse functions (quadruple zeta for CCSD(T)), on ωB97X-D3(BJ) structures, with a shared spin–orbit shift and, unless the value is vertical, zero-point energy. A member may never have been made. Each ion has the lowest form that any start reached. Other isomers weren't searched for, and may lie lower. The check that follows covers only the members that are marked as within it. On 16 measured thresholds of dissociative ionisation (of halomethanes, three hydrides and three carbonyls), ωB97M-V is off by a mean of 0.25 eV (2.1%), which passes the limit of 3% that was set beforehand, as do its trends."], "members": [{"member": "e⁻ + Pt(PMe3) → Pt⁺ + PMe3 + 2 e⁻", "note": "ωB97M-V is 0.66 eV from CCSD(T) for this value, so the main value is unsure. The spin–orbit shift, which is only rough for a transition metal's ions, is 0.45 eV for this value.", "ωB97M-V": 11.54, "PBE0-D3(BJ)": 12.19, "r²SCAN-D4": 12.7, "B2GP-PLYP-D3(BJ)": 12.41, "CCSD(T)": 12.2}, {"member": "e⁻ + Pt(CO)2(PMe3) → Pt(CO)2⁺ + PMe3 + 2 e⁻", "note": "ωB97M-V lies 0.44 eV outside the other functionals' range for this value, so the main value is unsure. In smaller compounds of transition metals where it did so, CCSD(T) usually lay towards the others.", "ωB97M-V": 10.1, "PBE0-D3(BJ)": 10.55, "r²SCAN-D4": 10.89, "B2GP-PLYP-D3(BJ)": 10.73}, {"member": "e⁻ + Pt(CO)3(PMe3) → Pt(CO)3⁺ + PMe3 + 2 e⁻", "note": "ωB97M-V lies 0.31 eV outside the other functionals' range for this value, so the main value is unsure. In smaller compounds of transition metals where it did so, CCSD(T) usually lay towards the others.", "ωB97M-V": 9.6, "PBE0-D3(BJ)": 9.91, "r²SCAN-D4": 10.08, "B2GP-PLYP-D3(BJ)": 10.11}], "agreement": {"margin": 0.05, "all methods": {"on_each_member's_sign": {"agree": 3, "disagree": 0}, "on_each_pair's_order": {"agree": 3, "disagree": 0}}, "PBE0-D3(BJ) against ωB97M-V": {"on_each_member's_sign": {"agree": 3, "disagree": 0}, "on_each_pair's_order": {"agree": 3, "disagree": 0}, "mean_difference": 0.47, "mean_absolute_difference_as_percent_of_the_mean_size": 4.5, "mean_absolute_difference_in_changes_between_members_as_percent_of_their_mean_size": 17.5}, "r²SCAN-D4 against ωB97M-V": {"on_each_member's_sign": {"agree": 3, "disagree": 0}, "on_each_pair's_order": {"agree": 3, "disagree": 0}, "mean_difference": 0.81, "mean_absolute_difference_as_percent_of_the_mean_size": 7.8, "mean_absolute_difference_in_changes_between_members_as_percent_of_their_mean_size": 35.1}, "B2GP-PLYP-D3(BJ) against ωB97M-V": {"on_each_member's_sign": {"agree": 3, "disagree": 0}, "on_each_pair's_order": {"agree": 3, "disagree": 0}, "mean_difference": 0.67, "mean_absolute_difference_as_percent_of_the_mean_size": 6.4, "mean_absolute_difference_in_changes_between_members_as_percent_of_their_mean_size": 18.6}}}, {"quantity": "the threshold at 0 K of dissociative attachment, with the electron on what remains, in eV", "methods_and_checks": ["A threshold is the least energy that an electron has to bring for the parts at rest, with no barrier or resonance calculated, and a negative one means that the step gives out energy. Single points in PySCF, in a triple-zeta basis with diffuse functions (quadruple zeta for CCSD(T)), on ωB97X-D3(BJ) structures, with a shared spin–orbit shift and, unless the value is vertical, zero-point energy. A member may never have been made. Each ion has the lowest form that any start reached. Other isomers weren't searched for, and may lie lower. Thresholds of attachment aren't checked against measurements."], "members": [{"member": "e⁻ + Pt(PMe3) → Pt⁻ + PMe3", "note": "The spin–orbit shift, which is only rough for a transition metal's ions, is 0.38 eV for this value.", "ωB97M-V": 1.14, "PBE0-D3(BJ)": 1.3, "r²SCAN-D4": 1.43, "B2GP-PLYP-D3(BJ)": 1.51, "CCSD(T)": 1.22}, {"member": "e⁻ + Pt(CO)2(PMe3) → Pt(CO)2⁻ + PMe3", "ωB97M-V": 0.57, "PBE0-D3(BJ)": 0.48, "r²SCAN-D4": 0.4, "B2GP-PLYP-D3(BJ)": 0.68}, {"member": "e⁻ + Pt(CO)3(PMe3) → Pt(CO)3⁻ + PMe3", "ωB97M-V": 0.08, "PBE0-D3(BJ)": -0.09, "r²SCAN-D4": -0.26, "B2GP-PLYP-D3(BJ)": 0.12}], "agreement": {"margin": 0.05, "all methods": {"on_each_member's_sign": {"agree": 2, "disagree": 1}, "on_each_pair's_order": {"agree": 3, "disagree": 0}}, "PBE0-D3(BJ) against ωB97M-V": {"on_each_member's_sign": {"agree": 2, "disagree": 1}, "on_each_pair's_order": {"agree": 3, "disagree": 0}, "mean_difference": -0.0333, "mean_absolute_difference_as_percent_of_the_mean_size": 23.5, "mean_absolute_difference_in_changes_between_members_as_percent_of_their_mean_size": 31.1}, "r²SCAN-D4 against ωB97M-V": {"on_each_member's_sign": {"agree": 2, "disagree": 1}, "on_each_pair's_order": {"agree": 3, "disagree": 0}, "mean_difference": -0.0733, "mean_absolute_difference_as_percent_of_the_mean_size": 44.7, "mean_absolute_difference_in_changes_between_members_as_percent_of_their_mean_size": 59.4}, "B2GP-PLYP-D3(BJ) against ωB97M-V": {"on_each_member's_sign": {"agree": 3, "disagree": 0}, "on_each_pair's_order": {"agree": 3, "disagree": 0}, "mean_difference": 0.173, "mean_absolute_difference_as_percent_of_the_mean_size": 29.1, "mean_absolute_difference_in_changes_between_members_as_percent_of_their_mean_size": 31.1}}}]}